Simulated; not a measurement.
{"formula": "TaTe2", "space_group": "P6_3/mmc", "property": "one free layer's structure and bands, and the energy to peel it off the crystal", "method": {"name": "r²SCAN+rVV10", "program": "dft", "known_error": "Layers with moments or a Hubbard U are all but untested against measurement, and in our tests of r²SCAN+rVV10 on others its exfoliation energies lay within the wide scatter of measurements for three crystals and 35% under the one measurement for a fourth, and of gapless layers only graphene has been compared, whose work function it put 0.3 eV too low."}, "notes": ["The layer's values leave out spin–orbit coupling.", "The free layer keeps the order of spins that it has within the crystal, though the crystal as a whole is antiferromagnetic, and no other was tried.", "r²SCAN can give a metal moments that the real one lacks, so the layer's may be false, and so may the bands that it has with them.", "The shortest contact between the crystal's layers is Te–Te.", "The layer was relaxed with about 14 Å of vacuum between its images, keeping its symmetry, and wasn't tested for distortions or unstable vibrations. Its cell is converged to about 0.3% by its stress, with any steps made between relaxations in fixed cells.", "The space group and the ground state are the bulk crystal's, as are the sizes of the errors in the later notes, though their warnings about the method hold for the layer too.", "The remaining notes are on the crystal's structure and ground state.", "The magnetic orders were compared without spin–orbit coupling, which is strong on Ta, and can change which is lowest.", "r²SCAN+rVV10 can give a metal moments that are too large, or that the real one lacks, and can choose the wrong order."], "caution": "Some of these results are doubtful; see the notes after them.", "structure": {"free_layer": {"layer_group_in_its_standard_setting": "p-6m2", "cell": {"a": 3.686, "b": 3.686, "gamma": 120.0}, "columns": ["element", "x", "y", "height_Å", "moment_within_its_sphere_μB"], "atoms": [["Ta", 0.0, 0.0, 0.0, 0.51], ["Te", 0.6667, 0.3333, -1.823, 0.0], ["Te", 0.6667, 0.3333, 1.823, 0.0]], "relaxed_in": "r²SCAN+rVV10"}, "bulk_crystal": {"cell": {"a": 3.692, "c": 14.027}, "sites": [["Ta", "2b", 0, 0, 0.25], ["Te", "4f", "1/3", "2/3", 0.1206]], "relaxed_in": "r²SCAN+rVV10", "starting_structure": "a calculated one from the Alexandria database"}}, "values": {"exfoliation_energy_meV_per_Å2": 22.0, "exfoliation_energy_meV_per_atom": 87, "exfoliation_energy_from_a_better_stacking_meV_per_Å2": 22.8, "layer_band_gap_eV": 0.0, "layer_states_at_fermi_level_per_eV_per_atom": 0.35, "layer_work_function_eV": 5.09, "layer_magnetic_order": "ferromagnetic", "layer_net_moment_μB_per_formula_unit": 0.88, "layer_thickness_between_outermost_nuclei_Å": 3.65, "layer_strain_when_freed_percent": -0.2, "layer_spacing_in_the_crystal_Å": 7.01, "shortest_contact_between_layers_Å": 4.0}, "ground_state": {"method": "r²SCAN+rVV10", "program": "dft", "energy_above_hull_meV_per_atom": 26, "magnetic_order": "antiferromagnetic", "kind_of_order_is_decided_in_this_method": false}, "notes_on_the_results": {"notes": ["By an estimate from runs of rigid layers, the crystal would gain 0.8 meV/Å² by sliding its layers to another stacking.", "The remaining notes are on the crystal's structure and ground state.", "The crystal lies 26 meV per atom above another structure of this formula, one from the Materials Project in space group C2/m.", "The magnetic order is undecided, since the lowest states are too close to rank with confidence."]}, "run_times": {"this_property": ["r²SCAN+rVV10 single point, 4 runs (6 atoms, 1,125 k-points, spin-polarised): 12 to 69 s each on 16 vCPUs (AMD EPYC), summing to 2.3 min.", "r²SCAN+rVV10 single point, 2 runs (3 atoms, 225 k-points, spin-polarised, cell with vacuum): 17 to 19 s each on 4 vCPUs (AMD EPYC).", "r²SCAN+rVV10 relaxation in a fixed cell, 3 runs (3 atoms, 225 k-points, spin-polarised, cell with vacuum, 4 steps): 23 to 25 s each on 4 vCPUs (AMD EPYC), summing to 71 s.", "r²SCAN+rVV10 single point with band energies (3 atoms, 225 k-points, bands at 111 k-points, spin-polarised, cell with vacuum): 18 s on 16 vCPUs (AMD EPYC).", "r²SCAN+rVV10 single point with band energies, 2 runs (3 atoms, 225 k-points, spin-polarised, cell with vacuum): 12 s (bands at 20 k-points) and 26 s (bands at 36 k-points) on 4 vCPUs (AMD EPYC).", "Together these used 51 vCPU-minutes."]}}